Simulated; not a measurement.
{"formula": "Hf2Zr6Co3Au", "space_group": "C222", "property": "magnetic moments under pressure", "method": {"name": "r²SCAN, from cells of slightly less and more volume with the shape and atoms relaxed, at 0 K", "program": "dft", "known_error": "In our tests of r²SCAN on three strongly magnetic metals, the net moment's fall with pressure was within 12% of the measured one in two of them, but three times too small in YFe₂, and in 29 crystals whose d ln m/d ln V was 1 or more, another meta-GGA found no magnetic order in half, and typically differed by a factor of two in the rest."}, "notes": ["The values leave out spin–orbit coupling.", "The remaining notes are on the crystal's structure and ground state.", "r²SCAN puts the magnetic metals Cr, Fe and Co too low in energy beside many of their compounds, so one that has been made can seem unstable, most of all where that element is among its competing phases.", "r²SCAN can give a metal moments that are too large, or that the real one lacks, and can choose the wrong order."], "caution": "The crystal's structure or ground state is in some doubt; see the notes after the results.", "values": {"log_moment_slope_with_log_volume": 9.26, "hydrostatic_bulk_modulus_GPa": 102}, "structure": {"cell": {"a": 5.478, "b": 8.999, "c": 9.283}, "sites": [["Hf", "4k", 0.25, 0.25, 0.9224], ["Zr", "4k", 0.25, 0.25, 0.5935], ["Zr", "8l", 0.2445, 0.4201, 0.2338], ["Co", "2a", 0, 0, 0], ["Co", "2b", 0, 0.5, 0], ["Co", "2c", 0.5, 0, 0.5], ["Au", "2d", 0, 0, 0.5]], "relaxed_in": "r²SCAN", "starting_structure": "a calculated one, made by putting other elements into a structure from the Materials Project or the Crystallography Open Database and relaxing it with the learned potential PET-OMat"}, "ground_state": {"method": "r²SCAN", "program": "dft", "energy_above_hull_meV_per_atom": 97, "magnetic_order": "antiferromagnetic", "kind_of_order_is_decided_in_this_method": false}, "notes_on_the_results": {"notes": ["With 2% less and more volume (steps of 0.02 in ln V), and the shape and atoms relaxed, in the same magnetic order, the pressure changes by +2.13 and −1.96 GPa, which is a bulk modulus of 102 GPa. Each 1% of volume changes a by 0.60%, b by 0.18% and c by 0.22%.", "The integral of the spin density's size, which is 0.33 μB per atom, changes by −18.35% when squeezed and by +18.68% when stretched, so d ln m/d ln V is 9.26.", "The remaining notes are on the crystal's structure and ground state.", "The magnetic order is undecided, since the lowest states are too close to rank with confidence."]}, "run_times": {"this_property": ["r²SCAN relaxation in a fixed cell, 8 runs (24 atoms, 192 k-points, spin-polarised): from 6.9 min (2 steps) to 18 min (4 steps) on 16 vCPUs (Intel Xeon), summing to 96 min."]}}